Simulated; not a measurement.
{"formula": "NiIn3Sn", "space_group": "C2/m", "property": "Bader charges", "method": {"name": "r²SCAN, with Bader's analysis of the density", "program": "our DFT code", "known_error": "In our tests on over 100 crystals, our DFT code's and VASP's mean charges of an element differed by 0.01 e in the median, and by about 0.3 e at most, in perchlorates, where our DFT code's match a calculation with all the electrons."}, "notes": ["Sites are numbered by element in the order of the structure's list, and are given only where an element's atoms differ by 0.05 e or more.", "A Bader charge is not an oxidation state: in a salt it's usually smaller, and in an alloy it also counts how the atoms share the space.", "Our own script averages the atoms' charges, and gives any maximum of the density on a bond between two like atoms of a non-metal or metalloid to those atoms.", "Electrons between the atoms, as in an electride, count as an atom's unless the density has a maximum there.", "The values leave out spin–orbit coupling.", "The remaining notes are on the crystal's structure and ground state.", "r²SCAN puts grey tin, the reference for Sn, about 0.1 eV per atom too far below white tin, the metal (against the real difference in Mehl et al., arXiv:2010.07168). So a metal's formation energy can be about 0.1 eV too high for each Sn atom, as our fit to measured intermetallics also finds, with a wide scatter. That changes its energy above the hull only where elemental Sn is a competing phase."], "structure": {"cell": {"a": 10.578, "b": 8.224, "c": 6.61, "beta": 128.07}, "sites": [["Ni", "4i", 0.2421, 0, 0.1212], ["In", "4i", 0.4519, 0, 0.6676], ["In", "8j", 0.2436, 0.3065, 0.2122], ["Sn", "4i", 0.0588, 0, 0.2761]], "relaxed_in": "r²SCAN", "starting_structure": "a calculated one from the Alexandria database"}, "values": {"mean_charges_e": {"Ni": -0.62, "In": 0.19, "Sn": 0.03}, "charges_of_unlike_sites_e": {"In1": 0.16, "In2": 0.21}, "mean_basin_volumes_Å3": {"Ni": 15.8, "In": 23.7, "Sn": 26.3}}, "ground_state": {"method": "r²SCAN", "program": "our DFT code", "energy_above_hull_meV_per_atom": 102, "magnetic_order": "none"}, "run_times": {"this_property": ["Our DFT code, r²SCAN single point with Bader charges (10 atoms, 360 k-points): 15 s on 16 vCPUs (AMD EPYC)."]}}